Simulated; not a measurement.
{"step": "Ru(C2H5)(Cp)* → Ru(C2H5)* + (Cp)*", "abbreviations": {"Cp": "cyclopentadienyl, C5H5"}, "face": "Ru(10-15)", "about": "Part of a network of reactions for the thermal atomic layer deposition of Ru on itself. The slab was cut from the crystal at rev-vdW-DF2's lattice (a = 2.711, c = 4.276 Å), and is 7.2 Å thick, with its lowest 50% of atoms held. It has narrow (0001) terraces, between steps of both close-packed sorts. In rev-vdW-DF2's tests of this slab with Cl, CO and an adatom, a finer k-mesh than the energies' moved an energy of adsorption by up to 0.01 eV (0.6%), a wider cell (where the site was the same) by 0.01 eV (0.6%), and more held layers by 0.13 eV (7.0%), where the percentages are of those energies' mean size.", "method": "Plane-wave PAW DFT in our DFT code. rev-vdW-DF2 made the structures and vibrations, from starts that learned potentials proposed, and r²SCAN+rVV10, optB88-vdW and RPBE are single points on those structures. optB88-vdW is close kin to rev-vdW-DF2, so their agreement shows little, and RPBE has no dispersion, so it binds large fragments too weakly. A star marks what is adsorbed. Each fragment is alone in its cell on a clean face, where a film that grows is crowded and rough. Energies are electronic, with no zero-point energy unless they say so. The slab is Ru80, with its lowest 40 atoms held, in a cell of 1.35 nm² by 25 Å, with a dipole correction. Its k-mesh is 2×2 shifted for structures and 3×3 for energies, which are extrapolated from a Gaussian smearing of 0.2 eV. Each energy had a search for lower electronic states. rev-vdW-DF2's also tested for a magnet, and the other methods have spin only where it found one. Wavenumbers are with the slab held still, so by the reduced mass the stretch of a bond to one of its atoms is too low, by up to about half where that atom is much the lighter. Reactants and products are each at their lowest found, and apart, from runs that aren't among those timed here. Atoms count as bonded within 1.22 times the sum of their covalent radii plus 0.1 Å, and hollows of different stacking aren't told apart.", "search": "The learned potential PET-MAD began 32 scans, and refined the lowest, which it also tried at 24 other places. Another learned potential climbed from 32 copies of the lowest tops. DFT tried 2 of the lowest paths, and a lower one may exist. Moves between sites and conformers are taken to be faster than the step. One calculator jumped between all these structures, which is the likely cause of any warning on its trajectory's energy.", "known_errors": ["Against 15 barriers of small molecules on Ru, Rh, Ir and NiAl, derived from measurements (three are those of functionals that match molecular beams, one of them RPBE), the mean absolute error was 0.41 eV (46% of the mean size) in rev-vdW-DF2, 0.50 (55%) in r²SCAN+rVV10, 0.35 (39%) in optB88-vdW and 0.16 (18%) in RPBE. On average rev-vdW-DF2 put the 7 from the gas 0.56 eV (77%) too low, the 5 splittings on the surface 0.29 eV (31%) too low and the 3 recombinations 0.28 eV (22%) too high. In rev-vdW-DF2, 29 differences between them of over 0.2 eV (0.87 on average) were 58% off, and 86% had the right sign. So rev-vdW-DF2 missed our pass mark (0.2 eV and 25%, with differences under 50% off and 85% right in sign). RPBE met it. Trends between faces are barely tested. No measured case had a halogen, a precursor or a large ligand, or was on Mo or a silicide.", "In all 26 whole reactions that were checked against tabulated enthalpies (of metal halides, carbonyls and RuO₄), all four methods put the way from the gaseous precursor to the film too far uphill, by a mean 1.6 to 1.9 eV a molecule (47% to 57% of the mean size). Their spread doesn't show this error, and how it's shared among the steps is unknown.", "A random 162 steps were searched again on PET-MAD alone, about three times as hard and from another seed. In rev-vdW-DF2 its top was over 0.1 eV lower (about 14% of a typical barrier) in 24, and that much higher in 11. Only 10 of the lower ones were converged saddles that lead to the products, and those were at most 0.5 eV lower.", "As a test of the program alone, VASP made r²SCAN+rVV10 single points on the same structures for 1099 steps of smaller fragments without spin. Its barriers differed from our DFT code's by a mean 0.004 eV (0.6% of their mean size), and by at most 0.03."], "outcome": "The top is a saddle that was converged on DFT's forces, with a negative curvature along its mode. DFT relaxations from its two sides gave the structures before and after it. Those could stop at 0.05 eV/Å, so either may be a shelf and no true minimum.", "top_above_the_reactants_eV": {"rev-vdW-DF2": 0.2, "r²SCAN+rVV10": 0.23, "optB88-vdW": 0.25, "RPBE": 0.22, "range": "0.05 eV, 22% of their mean size (0.05 eV without RPBE)"}, "reaction_energy_eV": {"rev-vdW-DF2": -0.44, "r²SCAN+rVV10": -0.48, "optB88-vdW": -0.35, "RPBE": -0.43, "range": "0.13 eV, 31% of their mean size (0.13 eV without RPBE)", "signs": "agree"}, "rates": {"about": "By transition-state theory, at kT/h over the highest in free energy of the top and the two sides, with no tunnelling, diffusion or count of equivalent paths. Where two fragments meet, a constant is per site, and is to be multiplied by both coverages. The adsorbate's atoms vibrate harmonically on a rigid slab, with imaginary modes and those under 50 cm⁻¹ raised to that, which understates the entropy of what is loosely bound.", "°C": [200, 300, 400], "forward": {"rev-vdW-DF2_zero_point_change_to_the_top_eV": -0.06, "rev-vdW-DF2_prefactor_over_the_top_at_300_°C_per_s": "9.9e+12", "log10_rate_constant_per_s": {"rev-vdW-DF2": [11.5, 11.8, 12.0], "r²SCAN+rVV10": [11.2, 11.5, 11.8], "optB88-vdW": [11.0, 11.4, 11.6], "RPBE": [11.3, 11.6, 11.9], "range": [0.5, 0.4, 0.4], "range_without_RPBE": [0.5, 0.4, 0.4]}}, "backward": {"rev-vdW-DF2_zero_point_change_to_the_top_eV": -0.04, "rev-vdW-DF2_prefactor_over_the_top_at_300_°C_per_s": "5.4e+12", "log10_rate_constant_per_s": {"rev-vdW-DF2": [6.3, 7.5, 8.3], "r²SCAN+rVV10": [5.5, 6.8, 7.7], "optB88-vdW": [6.7, 7.8, 8.5], "RPBE": [6.2, 7.3, 8.2], "range": [1.2, 1.0, 0.8], "range_without_RPBE": [1.2, 1.0, 0.8]}}}, "in_rev-vdW-DF2": {"apart": {"Ru(C2H5)(Cp)*": "Ru to 5 Ru; C to 1 Ru (×5); H to 1 Ru", "Ru(C2H5)*": "Ru to 5 Ru; C to 2 Ru", "(Cp)*": "C to 1 Ru (×4); C to 2 Ru"}, "along_the_path": {"before": {"eV_against_the_top_on_the_structures_mesh": -0.03, "parting_Ru1–C11_Å": 2.41, "bonded": "Ru to 5 Ru; C to 1 Ru (×6); H to 1 Ru"}, "top": {"eV_against_the_top_on_the_structures_mesh": 0.0, "parting_Ru1–C11_Å": 2.63, "bonded": "Ru to 5 Ru; C to 1 Ru (×6); H to 1 Ru"}, "after": {"eV_against_the_top_on_the_structures_mesh": -0.27, "parting_Ru1–C11_Å": 3.31, "bonded": "Ru to 5 Ru; C to 1 Ru (×5); H to 1 Ru; C to 2 Ru"}}, "at_the_top": {"bonds_to_the_slab_Å": {"Ru1–Ru(s)": [2.5, 2.53, 2.57, 2.63, 2.65], "C2–Ru(s)": [2.37], "H3–Ru(s)": [1.92], "C9–Ru(s)": [2.16], "C11–Ru(s)": [2.48], "C13–Ru(s)": [2.16], "C15–Ru(s)": [2.32], "C17–Ru(s)": [2.22]}, "own_bonds_Å": {"Ru1–C2": 2.13, "C2–H3": 1.17, "C2–C5": 1.53, "C9–C11": 1.47, "C11–C13": 1.49, "C13–C15": 1.45, "C9–C17": 1.48, "C15–C17": 1.46}, "bader_charge_e": -0.57, "bader_charges_e": {"Ru1": 0.2, "C2": -0.26, "C5": 0.02, "C9": -0.13, "C11": -0.17, "C13": -0.12, "C15": -0.14, "C17": -0.14}, "work_function_eV": {"clean": 4.87, "with_it": 4.15}, "d_band_centre_of_the_bonded_atoms_when_clean_eV": -1.44, "largest_move_of_a_slab_atom_Å": 0.12, "wavenumbers_cm-1": "66i 53 92 101 117 135 146 158 182 222 251 269 280 367 453 553 556 605 688 710 752 755 781 845 854 871 890 953 954 956 977 1013 1044 1132 1165 1203 1221 1258 1299 1320 1348 1412 1428 1443 2248 2466 2901 2931 2963 2990 3033 3058 3075 3099", "structure_Å": "Ru1 0.00 0.00 0.60; C2 1.29 0.82 2.09; H3 2.22 1.47 1.80; H4 1.80 0.02 2.65; C5 0.40 1.69 2.98; H6 -0.18 2.41 2.40; H7 -0.30 1.06 3.56; H8 1.00 2.26 3.71; C9 -1.64 -3.07 1.37; H10 -0.64 -3.46 1.57; C11 -1.91 -1.63 1.40; H12 -1.13 -1.00 1.94; C13 -3.33 -1.48 1.84; H14 -3.66 -0.59 2.39; C15 -3.88 -2.80 2.04; H16 -4.79 -2.99 2.61; C17 -2.86 -3.80 1.80; H18 -2.78 -4.72 2.39; Ru(s) -0.27 1.32 -1.50; Ru(s) 0.04 -1.47 -1.50; Ru(s) -2.29 -0.33 -0.68; Ru(s) 1.90 1.51 -0.10; Ru(s) 2.23 -1.19 -0.14; Ru(s) -2.03 -3.02 -0.75; Ru(s) -4.39 -1.83 0.00; Ru(s) -3.99 -4.55 0.04"}}, "doubts": ["Some of these results are doubtful; see the notes after them."], "notes_on_the_results": {"doubts": ["Ru(C2H5)(Cp)* has a ring that lies on the slab, and holds its Ru by only one carbon, so it's well on the way to splitting."]}, "run_times": ["a search for a fragment's poses with the learned potential PET-MAD (98 atoms): 947 s on 16 vCPUs (AMD EPYC).", "a search for a step's saddles with the learned potential PET-MAD (98 atoms): 1,116 s on 16 vCPUs (AMD EPYC).", "rev-vdW-DF2 search for a saddle and its ends in our DFT code, with the learned potential PET-MAD choosing the steps (98 atoms): 2,302 s on 16 vCPUs (AMD EPYC).", "rev-vdW-DF2 relaxation of a slab in our DFT code (80 atoms): 45 s on 16 vCPUs (AMD EPYC).", "rev-vdW-DF2 single point on a slab in our DFT code, with a search for lower electronic states, 3 runs (80 to 98 atoms): 31 to 487 s each on 16 vCPUs (AMD EPYC).", "r²SCAN+rVV10 single point on a slab in our DFT code, with a search for lower electronic states, 2 runs (80 to 98 atoms): 170 to 654 s each on 16 vCPUs (AMD EPYC).", "optB88-vdW single point on a slab in our DFT code, with a search for lower electronic states, 2 runs (80 to 98 atoms): 45 to 97 s each on 16 vCPUs (AMD EPYC, Intel Xeon).", "RPBE single point on a slab in our DFT code, with a search for lower electronic states, 2 runs (80 to 98 atoms): 39 to 87 s each on 16 vCPUs (AMD EPYC).", "searches for saddles and their ends with a learned potential, and not DFT (98 atoms): 42 s on one shared H100.", "rev-vdW-DF2 force constants of an adsorbate by finite differences in our DFT code, 3 runs (98 atoms): 916 to 1,569 s each on 16 vCPUs (AMD EPYC, Intel Xeon)."]}